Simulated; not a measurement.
{"formula": "CsSeH", "space_group": "P2_1/m", "property": "relaxed structure and formation energy", "method": {"name": "r²SCAN+rVV10", "program": "dft"}, "notes": ["A learned potential took the relaxation's first steps, and DFT finished it. No distortion of lower symmetry was looked for, except any that an order of spins or orbitals brings, so the crystal may be unstable against one.", "The hull is built from a list of measured and predicted phases of these elements, in the same method. Most of those were relaxed by a learned potential and then loosely by DFT, which in a few left the potential's cell as it was.", "The formation energy leaves out zero-point energy, which matters with so much hydrogen.", "The formation energy is relative to bcc Cs, H₂ molecules and trigonal Se.", "The gap in r²SCAN+rVV10 is typically 20 to 30% too narrow, by our tests."], "caution": "Some of these results are doubtful; see the notes after them.", "structure": {"cell": {"a": 4.028, "b": 6.455, "c": 6.532, "beta": 90.85}, "sites": [["Cs", "2e", 0.4915, 0.25, 0.258], ["H", "2e", 0.6615, 0.25, 0.7914], ["Se", "2e", 0.0193, 0.25, 0.7489]], "relaxed_in": "r²SCAN+rVV10", "before_relaxation": {"source": "a calculated one from the Alexandria database", "space_group": "P2_1/m", "cell": {"a": 5.033, "b": 5.699, "c": 7.6, "beta": 101.25}, "sites": [["Cs", "2e", 0.2373, 0.25, 0.2552], ["H", "2e", 0.5167, 0.25, 0.8873], ["Se", "2e", 0.2576, 0.25, 0.7545]]}}, "values": {"formation_energy_eV_per_atom": -0.868, "energy_above_hull_meV_per_atom": 23, "cohesive_energy_eV_per_atom": 2.81, "band_gap_eV": 2.75, "gap_is_direct": false, "least_direct_gap_eV": 2.88, "density_g_per_cm3": 4.16, "volume_Å3_per_atom": 28.3, "magnetic_order": "none", "dimensions_of_bonding": 3, "is_polar": false, "nearest_neighbours_Å": {"H–Se": 1.47, "Cs–Se": 3.75}, "neighbours": {"Cs": "8 Se at 3.75 to 3.97 Å [CsSe₈ cube]", "H": "1 Se at 1.47 Å, facing 1 Se at 2.60 Å (Se–H···Se 163°)", "Se": "1 H at 1.47 Å and 8 Cs at 3.75 to 3.97 Å"}, "lowest_mixture_of_other_formulas": [{"formula": "Cs2Se2", "space_group": "Pbam", "share_of_atoms": 0.667, "formation_energy_eV_per_atom": -1.179, "structure_is_by_analogy": true}, {"formula": "H2", "space_group": "I4/mmm", "share_of_atoms": 0.333, "formation_energy_eV_per_atom": -0.004, "structure_is_from": "the Materials Project"}], "energy_above_that_mixture_meV_per_atom": -80}, "measured": ["Measured on CsHSe (Pm-3m): formation enthalpy -36.7 kcal/mol (298 K).", "Measured on CsHSe (Pm-3m): formation enthalpy -36.7 kcal/mol, or -0.53 eV/atom (298 K)."], "notes_on_the_results": {"notes": ["The crystal's relaxation moved far from the starting structure.", "The crystal lies 23 meV per atom above another structure of this formula, one built by analogy with a form of CsHS, in space group I4/m. That structure has a formation energy of −0.891 eV per atom and 27.6 Å³ per atom, and is listed with 12 atoms in its primitive cell. On its own mesh of k-points, that structure's gap is 3.4 eV in r²SCAN+rVV10.", "No moments survive from a start with parallel spins.", "The band gap is indirect, from the zone-boundary point k = (0.5, 0.5, −0.5) to Γ. The least direct gap lies at Γ. Here k is in the reciprocal axes of the conventional cell."], "on_the_method": {"known_error": "On compounds with a large volume per atom in our tests, it missed measured formation enthalpies by 0.06 eV per atom and volumes by 1.7% on average. Its competing phases and elements may have used any of our builds. Put on one zero, their energies agreed within 0.13 meV per atom in nine of ten, but about one magnetic run in fifty ended in another state."}}, "run_times": {"relaxation_and_ground_state": ["The learned potential PET-MAD, first guess at the structure, which DFT may not use (6 atoms): 11 s on 4 vCPUs (Intel Xeon).", "r²SCAN+rVV10 single point, 2 runs (6 atoms): 13 s (48 k-points, spin-polarised) and 19 s (224 k-points) on 4 vCPUs (Intel Xeon).", "r²SCAN+rVV10 relaxation, 2 runs (6 atoms): 13 s (54 k-points, 5 steps) and 36 s (48 k-points, 18 steps) on 4 vCPUs (Intel Xeon).", "r²SCAN+rVV10 single point with band energies, 2 runs (6 atoms, 54 k-points): 6 s (bands at 130 k-points) and 12 s (bands at 25 k-points) on 4 vCPUs.", "Together these used 7.3 vCPU-minutes."]}}